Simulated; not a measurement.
{"subject": "A step of wet etching: the Ga–As bond of Ga(OH)₂(H₂O)–AsH₂, attacked in water by H₃O⁺ (hydrolysis), with 2 further water molecules", "context": "The cluster is a free molecule that stands for one site of GaAs, with no lattice to hold it. A metal starts with at most four neighbours here, fewer than it has in many solids, and so may react far more easily than its film. Its levels include its uptake of water, which is taken to be fast, so they aren't like for like with a nonmetal's. It can take up only the case's own few waters, which it shares with any second metal, so it may still have too few. The etchant is met in acid baths. Clusters and etchants are crossed systematically, so this needn't be a workable etch, and one step's rate isn't a film's etch rate.", "cluster_smiles": "[OH][Ga:1]([OH])(<-[OH2])[AsH2:2]", "etchant_smiles": "[OH3+:3]", "numbered_atoms": "1 is the centre, 2 leaves it, and 3 or an atom like it attacks. Protons on N, O, S and halogens are free to move, so the names are of the starting forms.", "total_charge": 1, "method": {"search": "A learned potential (OrbMol-v2), with a correction for the solvent that we fitted to DFT, searched at random for the complexes, intermediates and saddles, with protons passing directly or by way of the other molecules. It kept only paths on which the named etchant breaks the named bond, though a water may bind the centre too, and which leave the cluster's other bonds whole. So an attack by another of the molecules, on another bond or on a capping group may be faster. Most of that search ran on a quicker network that we taught to copy the potential, which then refined the lowest. A second search tried more of the waters on each metal, and other ways of sharing them and their protons, at the minima and saddles of the likelier paths, and a third did so again at those that then seemed to decide the barrier. DFT converged those that seemed clearly lower, and ωB97M-V chose among them. B3LYP-D4 binds each of a metal's ligands about 10 kJ/mol more weakly than ωB97M-V. That, and its liking for H₃O⁺, were then allowed for in choosing those forms, the paths and the side wells. All structures are closed shells, so no path by way of radicals, or of the solid's own electrons and holes, was searched.", "structures_and_vibrations": "B3LYP-D4 in PySCF, in a C-PCM continuum of water with SMD's radii (but at least 2 Å for metals), then converged the lowest candidates, followed each saddle downhill to both its ends by relaxations in short steps, and gave the vibrations, by differences of its forces. Its basis is def2-SVP on H to F, and def2-TZVP on heavier atoms without the main groups' f functions, with diffuse functions on N, chalcogens and halogens. Every structure, vibration and energy here is from DFT or beyond. ", "energies": "Final energies are single points by PySCF, in the def2-TZVPD basis with density fitting, in SMD's continuum of water at 25 °C, with SMD18's radii for Br and I and at least 2 Å for each metal. Elements past Kr have def2's scalar-relativistic core potentials, and there is no other relativity, no spin–orbit coupling and no counterpoise correction. The second continuum is C-PCM, with 1.2 times the van der Waals radii (1.32 Å for H, and at least 2.4 Å for metals) and no surface tensions. The values in a vacuum are on the same structures. There most ions with two or more negative charges don't bind their last electrons, which only the basis holds in. CCSD(T) is a composite estimate of its basis limit in a vacuum, with ωB97M-V's solvation energy added: Hartree–Fock in quadruple zeta, MP2's correlation extrapolated from triple and quadruple zeta (both by PySCF), and Psi4's DLPNO-CCSD(T) less its local MP2 in triple zeta, with its normal cut-offs, but for a tight one on pairs and looser ones on triples. The bases are jun-cc-pV(n+d)Z for H, B to F and Al to Cl, cc-pwCVnZ for the d block, and aug-cc-pwCVnZ less its highest diffuse shell for the heavier p block, with core potentials from Cu on. The d block's outer cores and the heavier p block's d shells are correlated, and other cores are frozen. On 14 small reactions of ours, the local approximation was 0.014 eV (0.6% of their mean size) from canonical CCSD(T) on average, and at most 0.04 eV (3%), and bound every complex a little too weakly.", "charges_and_bond_orders": "Charges, Wiberg's bond orders (both in intrinsic atomic orbitals) and frontier levels are ωB97M-V's in SMD. Atoms are numbered by their lines in that point's own structure, and angles are in degrees.", "free_energies": "A free energy adds to each method's energy the zero-point and thermal terms of a rigid rotor and harmonic oscillator, with Grimme's free-rotor entropy for soft modes, at 1 mol/L. Each state is the lowest arrangement that was found for it, with no symmetry number or entropy of conformers, so values are for one bond. Changes of conformer and of hydrogen bonds, the moves of protons away from an intermediate's centre or within the reactants' and products' complexes, and a metal's uptake of water are all taken to be fast.", "barriers_and_rates": "The barrier is the largest rise in free energy along the path, from the separate reactants, their complex, or any intermediate that is reached before that rise's top. B3LYP-D4, with estimated thermal terms, judges which minima off the path are so reached. But where such a minimum seemed deep enough to raise the barrier, and its way in lay within about 30 kJ/mol of that top, ωB97M-V at 25 °C settles it for all methods. Every method's barrier is along the path that is lowest by ωB97M-V, which needn't be its own lowest. Rates are Eyring's, with no tunnelling or recrossing. The continuum is that of pure water at 25 °C at every temperature, which is a rough stand-in for a hot or concentrated bath, and its own entropy is counted in the energy. Bringing molecules together costs a gas's entropy here, so a barrier from the separate reactants probably grows too fast with temperature, by roughly 15 kJ/mol in 100 K, and these rates give no reliable activation energy."}, "known_errors": "These calculations missed their check against measurements, in every method. On 31 measured rates of molecules in water, ωB97M-V's barriers are 13 kJ/mol (17%) off on average, which is over a hundredfold in rate. It orders 49 of 53 clearly different pairs of molecules' rates rightly, but its differences are about as far off as the measured ones are large. Against 19 etch rates of Si, Ge and their compounds, each taken as one site's barrier, it's 27 kJ/mol (30%) off, and orders only 16 of 21 clear pairs rightly, so it doesn't predict selectivities. Its 22 activation energies are 30 kJ/mol (51%) too low on average. No molecule tested an oxidation, fluoride's attack on Si, or any bond of Si or Ge but Si–O, and nothing tested HfO₂, ZrO₂, a low-k film or any III–V compound but AlN. For metals, ωB97M-V's barriers are 15 kJ/mol (29%) too low on average for eight exchanges on dissolved Al and Ga. Against nine etch rates of metals' oxides they are 44 (54%) too low, and order only 8 of 14 clear pairs rightly. Water's own path also runs in such a bath, so a barrier above water's doesn't mean that this etchant slows the step. In our own tests, three new searches in place of the one, with an earlier and less thorough way of following them up, moved 102 barriers by 4 kJ/mol (6%) on average, 13 of them by over 10, and by at most 26. Converging and vibrating the structures again in a triple-zeta basis on every atom moved 21 smaller cases' barriers by 1.2 kJ/mol (1.4%) on average, and by at most 4. The forces leave out the grid's response. Adding it, on a finer grid, moved 34 structures' free energies by 0.3 kJ/mol on average (0.4% of a typical barrier), and by at most 3.", "separate_reactants": {"about": "The zero of every level is the cluster alone at 1 mol/L, and the etchant together with its waters at 1 mol/L, each in the continuum. Its metal has taken up no more water there, so the other levels include any that it then binds.", "cluster": {"centre": "Ga2", "centre's_charge": 1.08, "centre's_neighbours": [{"atoms": "Ga2–As5", "group": "AsH₂, which leaves", "length_ang": 2.428, "bond_order": 0.95, "charge": -0.14}, {"atoms": "Ga2–O1", "group": "OH", "length_ang": 1.856, "bond_order": 0.68, "charge": -0.94, "hydrogen_bonds_accepted": 0, "angle_from_the_leaving_atom": 122}, {"atoms": "Ga2–O3", "group": "OH₂", "length_ang": 2.097, "bond_order": 0.33, "charge": -0.68, "hydrogen_bonds_accepted": 0, "angle_from_the_leaving_atom": 106}, {"atoms": "Ga2–O4", "group": "OH", "length_ang": 1.854, "bond_order": 0.68, "charge": -0.94, "hydrogen_bonds_accepted": 0, "angle_from_the_leaving_atom": 123}], "highest_filled_eV": -8.891, "lowest_empty_eV": 0.555}, "etchant_with_its_waters": {"molecules": "H₃O⁺ + 2 H₂O", "highest_filled_eV": -12.399}}, "mechanism": "hydrolysis, in which the metal's uptake of water isn't counted as a step of its own", "lowest_path_found": [{"point": "the reactants' complex", "molecules": "AsGaH₇O₃⁺ + 3 H₂O", "free_energy_at_25_C_kJ_per_mol": {"ωB97M-V": -22.8, "PBE0-D3(BJ)": -29.2, "r²SCAN-D4": -26.4, "LC-ωPBE-D3(BJ)": -20.4, "ωB97M-V in C-PCM": -34.2}, "energy_without_thermal_terms_by_ωB97M-V_kJ_per_mol": -89.7, "centre": "Ga2", "centre's_charge": 1.1, "centre's_neighbours": [{"atoms": "Ga2–As5", "group": "AsH₂, which leaves", "length_ang": 2.414, "bond_order": 1.02, "charge": -0.07}, {"atoms": "Ga2–O1", "group": "OH₂", "length_ang": 1.984, "bond_order": 0.43, "charge": -0.7, "hydrogen_bonds_accepted": 0, "angle_from_the_leaving_atom": 114}, {"atoms": "Ga2–O3", "group": "OH", "length_ang": 1.85, "bond_order": 0.68, "charge": -0.87, "hydrogen_bonds_accepted": 1, "angle_from_the_leaving_atom": 127}, {"atoms": "Ga2–O4", "group": "OH₂", "length_ang": 1.973, "bond_order": 0.45, "charge": -0.7, "hydrogen_bonds_accepted": 0, "angle_from_the_leaving_atom": 112}]}, {"point": "saddle 1", "what": "Between the two ends of its descents, H12 moves from O3 to O4, H15 moves from O4 to O8 and H20 moves from O8 to As5.", "unstable_mode_per_cm": "1050i", "that_mode_mostly_changes": ["O8–H20", "As5–H20"], "free_energy_at_25_C_kJ_per_mol": {"ωB97M-V": 49.9, "PBE0-D3(BJ)": 33.1, "r²SCAN-D4": 33.4, "LC-ωPBE-D3(BJ)": 36.1, "ωB97M-V in C-PCM": 52.9}, "energy_without_thermal_terms_by_ωB97M-V_kJ_per_mol": -6.2, "centre": "Ga2", "centre's_charge": 1.17, "centre's_neighbours": [{"atoms": "Ga2–As5", "group": "AsH₃, which leaves", "length_ang": 2.425, "bond_order": 0.83, "charge": 0.14}, {"atoms": "Ga2–O1", "group": "OH₂", "length_ang": 1.999, "bond_order": 0.4, "charge": -0.71, "hydrogen_bonds_accepted": 0, "angle_from_the_leaving_atom": 107}, {"atoms": "Ga2–O3", "group": "OH", "length_ang": 1.859, "bond_order": 0.65, "charge": -0.88, "hydrogen_bonds_accepted": 1, "angle_from_the_leaving_atom": 108}, {"atoms": "Ga2–O7", "group": "OH", "length_ang": 1.838, "bond_order": 0.72, "charge": -0.93, "hydrogen_bonds_accepted": 0, "angle_from_the_leaving_atom": 124}], "other_changing_bonds": [{"atoms": "As5–H20", "length_ang": 1.709, "bond_order": 0.6}, {"atoms": "O8–H20", "length_ang": 1.322, "bond_order": 0.32}]}, {"point": "intermediate 1", "what": "an intermediate with the bond whole, and no new group other than water on the metal", "molecules": "AsGaH₇O₃⁺ + 3 H₂O", "free_energy_at_25_C_kJ_per_mol": {"ωB97M-V": 6.2, "PBE0-D3(BJ)": -0.2, "r²SCAN-D4": 0.7, "LC-ωPBE-D3(BJ)": -7.2, "ωB97M-V in C-PCM": 22.3}, "energy_without_thermal_terms_by_ωB97M-V_kJ_per_mol": -52.2, "centre": "Ga2", "centre's_charge": 1.23, "centre's_neighbours": [{"atoms": "Ga2–As5", "group": "AsH₃, which leaves", "length_ang": 2.459, "bond_order": 0.75, "charge": 0.44}, {"atoms": "Ga2–O1", "group": "OH", "length_ang": 1.838, "bond_order": 0.69, "charge": -0.88, "hydrogen_bonds_accepted": 1, "angle_from_the_leaving_atom": 115}, {"atoms": "Ga2–O3", "group": "OH", "length_ang": 1.843, "bond_order": 0.68, "charge": -0.88, "hydrogen_bonds_accepted": 1, "angle_from_the_leaving_atom": 114}, {"atoms": "Ga2–O4", "group": "OH₂", "length_ang": 1.946, "bond_order": 0.46, "charge": -0.71, "hydrogen_bonds_accepted": 0, "angle_from_the_leaving_atom": 104}], "imaginary_modes_counted_as_real_per_cm": ["14i"]}, {"point": "saddle 2", "what": "Between the two ends of its descents, Ga2–As5 breaks.", "unstable_mode_per_cm": "46i", "that_mode_mostly_changes": ["Ga2–As5"], "free_energy_at_25_C_kJ_per_mol": {"ωB97M-V": -0.3, "PBE0-D3(BJ)": 6.2, "r²SCAN-D4": 2.0, "LC-ωPBE-D3(BJ)": -0.7, "ωB97M-V in C-PCM": 7.9}, "energy_without_thermal_terms_by_ωB97M-V_kJ_per_mol": -52.2, "note": "By ωB97M-V, with the thermal terms, it lies under a neighbouring minimum, and so is no barrier from that side.", "centre": "Ga2", "centre's_charge": 1.4, "centre's_neighbours": [{"atoms": "Ga2–As5", "group": "AsH₃, which leaves", "length_ang": 3.581, "bond_order": 0.09, "charge": 0.14}, {"atoms": "Ga2–O1", "group": "OH", "length_ang": 1.816, "bond_order": 0.74, "charge": -0.92, "hydrogen_bonds_accepted": 0, "angle_from_the_leaving_atom": 80}, {"atoms": "Ga2–O3", "group": "OH", "length_ang": 1.819, "bond_order": 0.73, "charge": -0.92, "hydrogen_bonds_accepted": 0, "angle_from_the_leaving_atom": 80}, {"atoms": "Ga2–O4", "group": "OH₂", "length_ang": 1.938, "bond_order": 0.46, "charge": -0.68, "hydrogen_bonds_accepted": 0, "angle_from_the_leaving_atom": 173}, {"atoms": "Ga2–O8", "group": "OH₂", "length_ang": 1.951, "bond_order": 0.43, "charge": -0.7, "hydrogen_bonds_accepted": 0, "angle_from_the_leaving_atom": 73}]}, {"point": "the products' complex", "molecules": "GaH₈O₅⁺ + AsH₃ + H₂O", "free_energy_at_25_C_kJ_per_mol": {"ωB97M-V": -9.6, "PBE0-D3(BJ)": 4.4, "r²SCAN-D4": -5.5, "LC-ωPBE-D3(BJ)": -5.5, "ωB97M-V in C-PCM": -4.3}, "energy_without_thermal_terms_by_ωB97M-V_kJ_per_mol": -64.1, "centre": "Ga2", "centre's_charge": 1.37, "centre's_neighbours": [{"atoms": "Ga2–As5", "group": "AsH₃, which leaves", "length_ang": 4.405, "bond_order": 0, "charge": 0.13}, {"atoms": "Ga2–O1", "group": "OH₂", "length_ang": 1.978, "bond_order": 0.41, "charge": -0.69, "hydrogen_bonds_accepted": 0}, {"atoms": "Ga2–O3", "group": "OH", "length_ang": 1.833, "bond_order": 0.71, "charge": -0.93, "hydrogen_bonds_accepted": 0}, {"atoms": "Ga2–O4", "group": "OH", "length_ang": 1.833, "bond_order": 0.7, "charge": -0.94, "hydrogen_bonds_accepted": 0}, {"atoms": "Ga2–O6", "group": "OH₂", "length_ang": 2.11, "bond_order": 0.32, "charge": -0.67, "hydrogen_bonds_accepted": 0}, {"atoms": "Ga2–O8", "group": "OH₂", "length_ang": 2.085, "bond_order": 0.34, "charge": -0.69, "hydrogen_bonds_accepted": 0}], "imaginary_modes_counted_as_real_per_cm": ["15i"]}], "barrier": {"at_25_C_kJ_per_mol": {"ωB97M-V": 72.6, "PBE0-D3(BJ)": 62.4, "r²SCAN-D4": 59.8, "LC-ωPBE-D3(BJ)": 56.4, "ωB97M-V in C-PCM": 87.1}, "range_over_the_methods_kJ_per_mol": 30.7, "that_range_as_percent_of_ωB97M-V's_barrier": 42, "by_ωB97M-V_it_runs": "from the reactants' complex to saddle 1", "its_parts_by_ωB97M-V_kJ_per_mol": {"energy_in_a_vacuum": 120.4, "the_continuum": -37.0, "zero_point_energy": -12.7, "thermal_enthalpy": -1.7, "minus_T_times_entropy": 3.6}, "the_same_rise_by_the_structures'_B3LYP-D4_kJ_per_mol": 67.5}, "rates": [{"celsius": 25, "barrier_by_ωB97M-V_kJ_per_mol": 72.6, "log10_of_the_rate_per_second_with_1_mol_per_L_of_etchant": {"ωB97M-V": 0.1, "PBE0-D3(BJ)": 1.9, "r²SCAN-D4": 2.3, "LC-ωPBE-D3(BJ)": 2.9, "ωB97M-V in C-PCM": -2.5}}, {"celsius": 80, "barrier_by_ωB97M-V_kJ_per_mol": 73.1, "log10_of_the_rate_per_second_with_1_mol_per_L_of_etchant": {"ωB97M-V": 2.1, "PBE0-D3(BJ)": 3.6, "r²SCAN-D4": 3.9, "LC-ωPBE-D3(BJ)": 4.5, "ωB97M-V in C-PCM": -0.1}}, {"celsius": 160, "barrier_by_ωB97M-V_kJ_per_mol": 76.8, "log10_of_the_rate_per_second_with_1_mol_per_L_of_etchant": {"ωB97M-V": 3.7, "PBE0-D3(BJ)": 5.3, "r²SCAN-D4": 5.6, "LC-ωPBE-D3(BJ)": 5.4, "ωB97M-V in C-PCM": 2.3}}], "net_reaction": {"about": "That bond's reaction with the neutral reagent, between separate molecules in the continuum with no explicit water, each at 1 mol/L but for water, which is pure. Against eight measured equilibria, ωB97M-V's net reactions are 28 kJ/mol (109%) too favourable for the four in which HF replaces a borate's OH, and 6 (47%) off on average for the rest.", "smiles": "O + [OH][Ga]([OH])(<-[OH2])[AsH2] >> [AsH3] + [OH][Ga]([OH])([OH])<-[OH2]", "free_energy_at_25_C_kJ_per_mol": {"ωB97M-V": -3.9, "PBE0-D3(BJ)": 5.7, "r²SCAN-D4": -3.4, "LC-ωPBE-D3(BJ)": -3.9, "CCSD(T)": -2.5, "ωB97M-V in C-PCM": -4.3}, "energy_without_thermal_terms_by_ωB97M-V_kJ_per_mol": 14.1}, "starts_in_the_search": 10770, "series": ["Ga(OH)₂(H₂O) bound to an element of group V, in which what changes is the group that leaves", "M(OH)₂(H₂O)–AsH₂, in which what changes is the element M", "Ga(OH)₂(H₂O)–AsH₂ with each etchant"], "structures_ang": {"the separate cluster": ["O 1.204 1.830 0.206", "Ga 0.105 0.478 -0.433", "O -0.895 -0.061 1.330", "O -1.271 1.436 -1.225", "As 0.986 -1.588 -1.354", "H 2.050 1.479 0.519", "H -0.441 -0.756 1.840", "H -1.039 0.674 1.952", "H -1.886 0.853 -1.692", "H 1.527 -2.030 0.004", "H -0.340 -2.316 -1.146"], "the reactants' complex": ["O -0.650 -0.254 -1.621", "Ga 1.132 0.371 -1.013", "O 0.688 1.650 0.246", "O 1.590 -1.092 0.229", "As 2.740 0.586 -2.801", "O 0.115 -1.435 2.296", "O -1.178 0.908 1.964", "O -2.545 -0.478 0.101", "H -1.414 -0.365 -0.945", "H 0.656 2.542 -0.132", "H 1.003 -1.249 1.059", "H 1.751 -1.955 -0.187", "H 2.156 -0.626 -3.523", "H 1.831 1.560 -3.548", "H 0.647 -1.479 3.106", "H -0.390 -0.584 2.351", "H -0.639 -1.039 -2.195", "H -0.492 1.317 1.360", "H -1.440 1.583 2.608", "H -2.208 0.075 0.851", "H -3.352 -0.038 -0.208"], "saddle 1": ["O 0.495 2.133 0.059", "Ga -0.556 1.006 1.331", "O 0.766 -0.175 1.892", "O 1.531 -1.584 -0.221", "As -2.165 -0.233 0.005", "O 1.543 0.654 -1.782", "O -1.018 2.200 2.651", "O -0.705 -2.570 -1.222", "H -0.002 2.864 -0.345", "H 1.470 0.261 2.397", "H 0.922 1.599 -0.702", "H 1.312 -1.105 0.635", "H -2.799 0.758 -0.930", "H -3.326 -0.554 0.904", "H 0.199 -2.283 -0.882", "H 1.659 -0.204 -1.301", "H 2.304 -2.141 -0.043", "H -1.930 2.510 2.546", "H 2.435 0.933 -2.039", "H -1.462 -1.587 -0.765", "H -0.672 -2.482 -2.191"], "intermediate 1": ["O 0.184 -0.655 -1.784", "Ga 0.473 0.729 -0.610", "O -1.093 1.528 -0.057", "O 1.251 -0.272 0.867", "As 2.234 2.315 -1.264", "O -0.457 -1.890 1.723", "O -0.637 -3.019 -0.747", "O -2.492 -0.085 1.629", "H -0.269 -0.372 -2.592", "H -0.946 2.411 0.313", "H 0.569 -0.961 1.292", "H 1.622 0.268 1.586", "H 1.868 3.189 -2.420", "H 3.517 1.668 -1.678", "H -1.253 -1.299 1.783", "H 2.632 3.274 -0.187", "H -0.597 -2.412 0.890", "H -0.382 -2.168 -1.193", "H -1.538 -3.206 -1.050", "H -2.672 0.393 2.452", "H -2.015 0.564 1.047"], "saddle 2": ["O -2.282 0.908 -1.307", "Ga -1.037 0.265 -0.152", "O -1.123 -1.293 0.782", "O -1.009 1.574 1.276", "As -0.668 -2.088 -2.827", "O 0.904 1.162 2.995", "O 2.553 0.385 0.899", "O 0.744 0.543 -0.899", "H -2.336 0.353 -2.101", "H -1.091 -2.055 0.183", "H -1.018 2.508 1.006", "H -0.284 1.458 1.976", "H 0.104 -2.902 -3.856", "H -1.908 -1.964 -3.703", "H 0.685 0.461 3.631", "H 1.163 1.928 3.534", "H 2.081 0.677 1.713", "H -1.188 -3.318 -2.094", "H 3.277 1.018 0.775", "H 1.512 0.473 -0.215", "H 0.920 -0.094 -1.618"], "the products' complex": ["O -0.073 -0.507 -0.782", "Ga -1.252 0.343 0.558", "O -3.029 -0.076 0.386", "O -0.359 1.345 1.807", "As 2.693 -1.602 0.785", "O -0.875 -1.338 1.777", "O 0.334 1.362 -2.652", "O -1.534 1.929 -0.766", "H 0.755 -0.891 -0.398", "H -3.295 -0.790 0.983", "H 0.199 0.082 -1.540", "H -0.310 2.273 1.535", "H 3.900 -0.697 0.975", "H 3.514 -2.863 0.563", "H -1.140 -2.192 1.395", "H 0.060 -1.443 2.028", "H 0.099 1.187 -3.578", "H 2.495 -1.848 2.273", "H 1.179 1.839 -2.680", "H -0.923 1.922 -1.546", "H -2.437 1.964 -1.125"]}, "run_times": ["search by a learned potential (OrbMol-v2) plus a model of solvation, 6 runs (10 to 21 atoms): 83 to 1,207 s each on 16 vCPUs (AMD EPYC, Intel Xeon).", "convergence of saddles, with the descents to their ends, by B3LYP-D4 in C-PCM water, in PySCF, 2 runs (21 atoms): 689 to 720 s each on 8 vCPUs (AMD EPYC).", "relaxation of the lowest candidates by B3LYP-D4 in C-PCM water, in PySCF, 5 runs (21 atoms): 261 to 405 s each on 8 vCPUs (AMD EPYC, Intel Xeon).", "vibrations by B3LYP-D4 in C-PCM water, in PySCF, 7 runs (21 atoms): 357 to 527 s each on 16 vCPUs (AMD EPYC, Intel Xeon).", "def2-TZVPD single points in PySCF, in four functionals in SMD water, and in ωB97M-V also in C-PCM and a vacuum, 12 runs (3 to 21 atoms): 18 to 838 s each on 4 vCPUs (AMD EPYC, Intel Xeon).", "relaxation of the lowest candidates by B3LYP-D4 in C-PCM water, in PySCF, 5 runs (3 to 11 atoms): 17 to 180 s each on 4 vCPUs (AMD EPYC, Intel Xeon).", "vibrations by B3LYP-D4 in C-PCM water, in PySCF, 5 runs (3 to 11 atoms): 7 to 272 s each on 4 vCPUs (AMD EPYC).", "search by a learned potential (OrbMol-v2) plus a model of solvation, 3 runs (3 to 10 atoms): 10 to 220 s each on 4 vCPUs (AMD EPYC)."]}